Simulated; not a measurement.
{"formula": "SrRhSi3", "space_group": "I4mm", "property": "relaxed structure and formation energy", "method": {"name": "r²SCAN", "program": "dft", "known_error": "On alloys and other crystals with few anions or none in our tests, it missed measured formation enthalpies by 0.05 eV per atom and volumes by 1.5% on average. Its competing phases and elements may have used one too. Put on one zero, their energies agreed within 0.13 meV per atom in nine of ten, but about one magnetic run in fifty ended in another state."}, "notes": ["A learned potential took the relaxation's first steps, and DFT finished it. No distortion of lower symmetry was looked for, except any that an order of spins or orbitals brings, so the crystal may be unstable against one.", "The hull is built from a list of measured and predicted phases of these elements, in the same method. Most of those were relaxed by a learned potential and then loosely by DFT, which in a few left the potential's cell as it was.", "In our tests the cohesive energies of 22 transition metals missed by 0.4 eV per atom on average, and a compound carries its elements' errors in proportion.", "The states at the Fermi level are averaged over about 0.1 eV.", "A label such as Si1 counts that element's sites, in the structure's order.", "The formation energy is relative to fcc Sr (ferromagnetic in r²SCAN, unlike the real metal; the moments lower it by about 8 meV per atom), fcc Rh and diamond Si.", "Our list of phases has no other structure of this formula, so none was compared."], "structure": {"cell": {"a": 4.26, "c": 9.977}, "sites": [["Sr", "2a", 0, 0, 0], ["Rh", "2a", 0, 0, 0.3525], ["Si", "2a", 0, 0, 0.5964], ["Si", "4b", 0, 0.5, 0.2446]], "relaxed_in": "r²SCAN", "before_relaxation": {"source": "a calculated one, made by putting other elements into a structure from the Materials Project or the Crystallography Open Database and relaxing it with the learned potential PET-OMat", "space_group": "I4mm", "cell": {"a": 4.277, "c": 10.023}, "sites": [["Sr", "2a", 0, 0, 0], ["Rh", "2a", 0, 0, 0.3521], ["Si", "2a", 0, 0, 0.5958], ["Si", "4b", 0, 0.5, 0.2432]]}}, "values": {"formation_energy_eV_per_atom": -0.62, "energy_above_hull_meV_per_atom": 0, "cohesive_energy_eV_per_atom": 4.87, "band_gap_eV": 0.0, "states_at_fermi_level_per_eV_per_atom": 0.34, "unenhanced_sommerfeld_coefficient_mJ_per_K2_per_mol_of_atoms": 0.81, "density_g_per_cm3": 5.04, "volume_Å3_per_atom": 18.11, "magnetic_order": "none", "dimensions_of_bonding": 3, "is_polar": true, "nearest_neighbours_Å": {"Rh–Si": 2.39, "Sr–Si": 3.16}, "neighbours": {"Sr": "12 Si (4 at 3.16, 4 at 3.24 and 4 at 3.32 Å) and 4 Rh at 3.35 Å", "Rh": "5 Si (4 at 2.39 and 1 at 2.43 Å) and 4 Sr at 3.35 Å", "Si1": "1 Rh at 2.43 Å, 4 Si at 2.59 Å and 4 Sr at 3.16 Å", "Si2": "2 Rh at 2.39 Å, 2 Si at 2.59 Å and 4 Sr (2 at 3.24 and 2 at 3.32 Å) [4 more Si at 3.01 Å]"}, "lowest_mixture_of_other_formulas": [{"formula": "SrRh2Si2", "space_group": "I4/mmm", "share_of_atoms": 0.5, "formation_energy_eV_per_atom": -0.983, "structure_is_by_analogy": true}, {"formula": "SrSi2", "space_group": "P4_132", "share_of_atoms": 0.3, "formation_energy_eV_per_atom": -0.424, "structure_is_from": "the Materials Project"}, {"formula": "Si", "share_of_atoms": 0.2}], "energy_above_that_mixture_meV_per_atom": -1}, "notes_on_the_results": {"notes": ["The relaxed crystal is itself among the listed phases, one from Alexandria.", "No lower state came from starting with parallel or opposed spins."]}, "run_times": {"relaxation_and_ground_state": ["r²SCAN single point, 10 runs: from 6 s (5 atoms, 392 k-points, light settings) to 25 s (10 atoms, 196 k-points, spin-polarised, light settings) on 4 vCPUs (AMD EPYC), summing to 2.0 min.", "r²SCAN single point (10 atoms, 256 k-points, spin-polarised, light settings): 12 s on 16 vCPUs (AMD EPYC).", "r²SCAN relaxation (5 atoms, 400 k-points, 4 steps): 10 s on 4 vCPUs (AMD EPYC).", "r²SCAN single point with band energies (5 atoms, 512 k-points, bands at 210 k-points): 34 s on 4 vCPUs (AMD EPYC).", "Together these used 14 vCPU-minutes."]}}